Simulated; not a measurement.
{"title": "H• breaking the C–Si back bond of (*Si)₃CF, from the C side, on 4H-SiC(000-1), with one F on each top C atom", "sort": "a radical's attack on a back bond", "process": "chemical etching, by neutral molecules or atoms in a vacuum, with no ions, light or solvent", "equation": "(*Si)₃CF + H(g) → (*Si)₂CHF + *Si•", "notation": "A star marks an atom that is bound to the rest of the solid, a dot a dangling bond, and (g) one molecule or atom in the gas.", "surface": "4H-SiC(000-1), with one F on each top C atom. It was made from the H-ended face, with F in place of each H.", "molecules": ["H, hydrogen atom"], "series": [{"series": "A radical breaks one of a surface atom's bonds (the surface: 4H-SiC(000-1), with one F on each top C atom; the site: 1; the bond: to *Si (a back bond); the atom's end groups: F; the atom's bonds to the solid: 3; the atom that the radical attacks: the reacting one)", "what_changes": "the etchant", "here": "H"}, {"series": "A radical breaks one of a surface atom's bonds (the etchant: H; the atom's end groups: F; the atom's bonds to the solid: 3; the atom that the radical attacks: the reacting one; the kind of bond: one to the solid)", "what_changes": "the surface and its site, and where an atom has unlike bonds the one that breaks", "here": "4H-SiC(000-1), with one F on each top C atom; site 1; (*Si)₃CF; bond to *Si (a back bond)"}, {"series": "A radical breaks one of a surface atom's bonds (the etchant: H; the surface: 4H-SiC(000-1), with one F on each top C atom; the site: 1; the atom's end groups at first: F; the atom that the radical attacks: the reacting one; the kind of bond: one to the solid; the earlier steps' gas: F₂)", "what_changes": "the number of earlier steps on that atom", "here": "0, (*Si)₃CF, bond to *Si (a back bond)"}], "method": {"slab": "The slab was cut from the bulk crystal, with 4 bilayers and an H-capped back. The lowest bilayer and its H are held. For this record DFT relaxed all but the 36 held atoms of the slab's 120 (Si₄₈C₄₈H₁₂F₁₂), in a periodic cell of 10.65 by 10.65 Å at 120° (0.98 nm²) that is 25 Å high. The cell's sides and the held atoms' places were set beforehand, with our DFT code, another plane-wave PAW code.", "dft": "Plane-wave PAW DFT in VASP 6.6.1, with a cutoff of 500 eV, the Γ point alone, Gaussian smearing of 0.01 eV and a dipole correction. Each gas is one molecule in a box, at the same cutoff. The PAW datasets are VASP's C_GW_new, F_GW_new, H_GW and Si, whose projectors are applied in real space on slabs. Structures were converged on r²SCAN+rVV10's own forces, to 0.03 eV/Å unless a doubt says otherwise, by our optimiser, in which a learned potential only chooses the next point. Each energy is then a single point from a fresh start, with its total moment held at a whole number. Where a closed shell on a slab had orbitals that polarise easily, or a narrow gap, a start with opposed moments was tried too, and a triplet if that won, if the gap was narrow or, in r²SCAN+rVV10, if one atom had filled and empty levels close together. A molecule with a small gap was tried at other total moments. Other methods began from r²SCAN+rVV10's moments, and on a slab kept an open shell's total. The lowest state is given, and that search can miss a lower one. The values in HSE06-D3(BJ), rev-vdW-DF2 and RPBE are such single points on r²SCAN+rVV10's structures, and not those methods' own minima or saddles. RPBE has no dispersion term, so can put a state that dispersion binds, as it does a large adsorbed molecule, far too high. Short launches in RPBE start each run, seed its spins, and print the charges of r²SCAN+rVV10's orbitals, which they then hold still. Their energies and forces, of which VASP can warn, aren't used. HSE06's exact exchange is on VASP's coarser grid (PRECFOCK = Fast), which by an estimate puts about 1% of such cases off by 0.02 to 0.05 eV, or over 10% of a small value.", "search": "Paths were searched with the potential PET-MAD (PET-MAD-S 1.6, learned from r²SCAN without spin), with D3(BJ) added. From 3 choices of reacting atoms it relaxed 80 poses with the bonds half made, tried to climb from 3 of them to saddles, and drove the bonds from 26 other starts, and found 2 paths, repeats included. One of the lowest paths was then tried in DFT. A path, or another reaction altogether, may exist. Beside those counts, a second search from 24 new starts, with another learned potential, offered DFT no further path. Paths that begin after some other reaction were refused. Products with no other broken bond were also sought from every side of the bond. In a further try DFT led the etchant to the bond along 5 open lines, which PET-MAD had helped to choose. On a line, one of the etchant's atoms was held near points 0.2 Å apart while the rest relaxed roughly, and was then let go. Saddles were sought freely from the humps of any line that ended as asked. Of 5 starts, none gave the step's new bonds with no other change, and 5 took the etchant to another atom or bond.", "zero_point_terms": "They are harmonic, from the vibrations of 9 atoms at and around the reacting bonds, with all the others held. DFT's are from central differences of 0.03 Å, which soften the turning of an X–H, so that a free H₂'s or HF's reads up to about 200i cm⁻¹. "}, "known_errors": ["For five abstractions of H from silanes and germane by H or Br atoms in the gas, whose measured activation energies are 0.03 to 0.22 eV, r²SCAN+rVV10 and HSE06-D3(BJ) gave no barrier, and CCSD(T) on r²SCAN+rVV10's paths was 67% too low, so all missed our mark. The highest step of one atom's removal didn't predict the measured activation energies of eight whole etches of Si and SiO₂, and missed our mark. Three of those, all by halogens or their atoms, had a stage for which no path to a stable product was found, and the other five were off by 0.8 eV on average (about 80%). These checks, and any counts of repeated searches, are from calculations in our DFT code, another code. The quickest 26 of 28 steps that were searched afresh in both codes had the same sort of outcome, though in one a search found only a part of the path. Their r²SCAN+rVV10 barriers and other energies differed by a mean 0.018 eV (under 2%), and by at most 0.05 eV but for two reaction energies (0.13 and 0.28 eV), whose searches probably found different products. The other 2 weren't compared.", "In a random 44 steps with a whole barrier, a harder search from another seed moved that by a mean 0.04 eV (3%), and lowered no highest saddle by over 0.05 eV, but in two it found only a barrier 0.3 or 0.5 eV (5 or 48%) higher. Of eight with a partial or stray path, it lowered one by 1.05 eV (75% of those barriers' mean). Of 11 with no barrier, it gave a saddle in one. ", "Energies are electronic ones, extrapolated to no smearing, with no zero-point, thermal or entropy terms and no spin–orbit coupling. They hold for this slab and coverage, and the slab's size wasn't varied for this case.", "So the lack of a path doesn't show that this step is hard."], "doubts": ["Semilocal DFT spreads an unpaired electron too widely, which usually lowers a radical's barriers, and can remove them.", "Some of these results are doubtful; see the notes after them."], "reacting_bonds": {"mechanism_searched": "The radical binds to the reacting C atom, and the bond parts. An attack on the bond's other atom is another step.", "where_the_product's_search_began": "directly", "bonds_to_form": ["C85–H121"], "bonds_to_break": ["C85–Si83"]}, "outcome": "No path for this step was found, so the barrier is unknown. The search ended thus: “It reacted in another way first.” The product is the lowest that a separate search with the potential found, relaxed by DFT. That was the first search's, and a lower one was then found.", "values": [{"quantity": "barrier", "definition": "No path was found.", "eV": null}, {"quantity": "adsorption energy", "definition": "The energy of the adsorbed complex less that of the reactants apart. It's negative where the gas binds, before it reacts. Only places near the reacting sites were searched.", "eV": {"r²SCAN+rVV10": -0.04, "HSE06-D3(BJ)": -0.03, "rev-vdW-DF2": -0.04, "RPBE": 0.03}, "agreement": "The slab's 3 methods with dispersion agree on the sign, and span 0.01 eV.", "zero_point_term_to_add_eV": {"r²SCAN+rVV10": 0.02}}, {"quantity": "reaction energy", "definition": "The energy of the surface after the step less that of the reactants apart. It's negative where the step releases energy.", "eV": {"r²SCAN+rVV10": -0.07, "HSE06-D3(BJ)": 0.12, "rev-vdW-DF2": -0.17, "RPBE": 0.13}, "agreement": "The slab's 3 methods with dispersion disagree on the sign, and span 0.29 eV. RPBE, without dispersion, has the opposite sign to r²SCAN+rVV10.", "zero_point_term_to_add_eV": {"r²SCAN+rVV10": 0.26}}, {"quantity": "reaction energy to the lowest product found", "definition": "The same equation's energy, to the lowest product of a separate search over sites and conformers, which a learned potential proposed and DFT relaxed. No path to that product was calculated. This case's series take this value. Its route or site: directly. In it Si73 is bonded to C89, C88, C61 and F109; C85 is bonded to H121, F109, Si82 and Si83; H121 is bonded to C85.", "eV": {"r²SCAN+rVV10": -0.45, "HSE06-D3(BJ)": -0.27, "rev-vdW-DF2": -0.53, "RPBE": -0.14}, "agreement": "The slab's 3 methods with dispersion agree on the sign, and span 0.26 eV, or 58% of r²SCAN+rVV10's value. RPBE, without dispersion, has the same sign as r²SCAN+rVV10."}], "states": {"about": "All of these are r²SCAN+rVV10's, unless a key names another method. An atom's number is its place in the cell, and a bonded neighbour is any atom within about 1.3 times the sum of the covalent radii, which at a saddle can be a mere contact. Energies count from the surface before the step, with any arriving gas far away. Stiff vibrations are the harmonic ones above 1300 cm⁻¹, of the atoms around the reacting bonds alone. An atom's moment is that within its Voronoi cell. A slab's gap and edges are those of the whole thin slab at its k-points, surface states and underside included, so they aren't the material's own. The dipole is the whole cell's, and is positive where its positive end is on top. Bader's charges are from VASP's smooth valence density, in basins that critic2 found, and in tests lay up to 0.23 e from those of our DFT code (about 6% of Si's, and 10% of H's). ", "in_order": [{"state": "the surface before the step", "is": "a minimum", "lengths_Å": {"C85–Si83": 1.88}, "bonded_neighbours_Å": {"Si83": "C95 1.88, C86 1.88, C85 1.88, C71 1.90", "C85": "F109 1.42, Si73 1.88, Si83 1.88, Si82 1.88"}, "bader_charges_e": {"Si83": 2.75, "C85": -1.47}, "gap_eV": {"r²SCAN+rVV10": 2.13, "HSE06-D3(BJ)": 2.86}, "band_edges_from_the_vacuum_eV": {"r²SCAN+rVV10": {"highest_filled": -7.76, "lowest_empty": -5.63}, "HSE06-D3(BJ)": {"highest_filled": -8.43, "lowest_empty": -5.57}}, "dipole_e_Å": -1.22}, {"state": "the arriving gas", "is": "an atom of H", "bonded_neighbours_Å": {"H121": "none"}, "bader_charges_e": {"H121": 0.0}, "moments_muB": {"molecule": 1.0, "H121": 1.0}}, {"state": "the adsorbed complex", "is": "a minimum off the path, the lowest that was found with the gas whole, which may lie at another site", "energy_eV": -0.04, "lengths_Å": {"H121–F115": 2.84, "H121–F118": 2.87}, "bonded_neighbours_Å": {"F115": "C91 1.42", "F118": "C94 1.42", "H121": "none"}, "bader_charges_e": {"F115": -0.59, "F118": -0.59, "H121": 0.01}, "moments_muB": {"cell": 1.0, "H121": 0.98}, "gap_eV": {"r²SCAN+rVV10": 2.13, "HSE06-D3(BJ)": 2.85}, "dipole_e_Å": -1.23}, {"state": "the surface after the step", "is": "a minimum", "energy_eV": -0.07, "lengths_Å": {"C85–H121": 1.1, "C85–Si83": 2.57}, "stiff_vibrations_per_cm": [1332, 2959], "bonded_neighbours_Å": {"Si83": "C71 1.84, C86 1.88, C95 1.88", "C85": "H121 1.10, F109 1.42, Si73 1.92, Si82 1.92", "H121": "C85 1.10"}, "bader_charges_e": {"Si83": 2.15, "C85": -0.83, "H121": 0.05}, "moments_muB": {"cell": 1.0, "Si83": 0.41}, "gap_eV": {"r²SCAN+rVV10": 1.05, "HSE06-D3(BJ)": 1.51}, "band_edges_from_the_vacuum_eV": {"r²SCAN+rVV10": {"highest_filled": -6.89, "lowest_empty": -5.84}, "HSE06-D3(BJ)": {"highest_filled": -7.33, "lowest_empty": -5.82}}, "dipole_e_Å": -1.15}]}, "structures": {"about": "Positions in Å of the reacting groups and the atoms that hold them, with the vacuum along +z. The minima and saddles are r²SCAN+rVV10's. The slab is periodic in its plane, so two bonded atoms may be printed a cell apart.", "the surface before the step": "C71 -3.55 6.15 13.15; Si73 -0.89 4.61 15.05; Si82 -3.55 3.08 15.05; Si83 -3.55 6.15 15.05; C85 -2.66 4.61 15.66; C86 -2.66 7.69 15.66; C95 -5.33 6.15 15.65; F109 -2.66 4.61 17.08", "the surface after the step": "C71 -3.57 6.19 13.05; Si73 -0.90 4.60 15.17; Si82 -3.53 3.08 15.17; Si83 -3.58 6.20 14.89; C85 -2.48 4.29 16.22; C86 -2.66 7.66 15.62; C95 -5.30 6.13 15.62; F109 -2.06 3.57 17.37; H121 -2.98 5.16 16.68"}, "notes_on_the_results": {"doubts": ["It ends on a hexagonally stacked bilayer, which is one of this polytype's two sorts of terrace.", "One of the potential's lowest adsorbed complexes reacted as DFT relaxed it, by this step or another, so there may be a way with no barrier."]}, "run_times": ["r²SCAN+rVV10 relaxation in VASP, with the learned potential PET-MAD choosing the steps (120 atoms): 377 s on 16 vCPUs (AMD EPYC).", "r²SCAN+rVV10 single point in VASP, after a rough start in RPBE, 9 runs (120 to 121 atoms): 210 to 759 s each on 32 vCPUs (AMD EPYC, Intel Xeon).", "search for the step's paths with the learned potential PET-MAD and D3(BJ), 2 runs (121 atoms): 4,561 to 5,568 s each on 16 vCPUs (AMD EPYC).", "starts for a second search with the learned potential PET-MAD and D3(BJ), 2 runs (121 atoms): 187 to 313 s each on 8 vCPUs (AMD EPYC, Intel Xeon).", "searches for saddles and their ends with a learned potential, and not DFT, 2 runs (121 atoms): 35 to 73 s each on one shared H100.", "r²SCAN+rVV10 relaxation in VASP, with the learned potential PET-MAD choosing the steps, 8 runs (120 to 121 atoms): 204 to 2,135 s each on 32 vCPUs (AMD EPYC, Intel Xeon).", "r²SCAN+rVV10 relaxation of a molecule in VASP, with the learned potential PET-MAD choosing the steps (1 atoms): 103 s on 8 vCPUs (AMD EPYC).", "r²SCAN+rVV10 single point of a molecule in VASP, after a rough start in RPBE (1 atoms): 146 s on 8 vCPUs (AMD EPYC).", "r²SCAN+rVV10 search for saddles and their ends in VASP, with the learned potential PET-MAD choosing the steps, 2 runs (121 atoms): 7,098 to 10,125 s each on 32 vCPUs (Intel Xeon).", "search for the lowest product with the learned potential PET-MAD and D3(BJ), 2 runs (121 atoms): 185 to 342 s each on 16 vCPUs (AMD EPYC).", "rev-vdW-DF2 single point of a molecule in VASP, after a rough start in RPBE (1 atoms): 72 s on 8 vCPUs (AMD EPYC).", "RPBE single point of a molecule in VASP, after a rough start in RPBE (1 atoms): 32 s on 8 vCPUs (Intel Xeon).", "HSE06-D3(BJ) single point of a molecule in VASP, after a rough start in RPBE (1 atoms): 55 s on 8 vCPUs (AMD EPYC).", "rev-vdW-DF2 single point in VASP, after a rough start in RPBE, 6 runs (120 to 121 atoms): 208 to 1,792 s each on 16 vCPUs (AMD EPYC, Intel Xeon).", "RPBE single point in VASP, after a rough start in RPBE, 6 runs (120 to 121 atoms): 123 to 444 s each on 16 vCPUs (AMD EPYC, Intel Xeon).", "HSE06-D3(BJ) single point in VASP, after a rough start in RPBE, 6 runs (120 to 121 atoms): 506 to 1,050 s each on 32 vCPUs (AMD EPYC, Intel Xeon).", "r²SCAN+rVV10 force constants by finite differences in VASP, 6 runs (120 to 121 atoms): 1,984 to 5,276 s each on 32 vCPUs (AMD EPYC, Intel Xeon).", "r²SCAN+rVV10 force constants by finite differences in VASP (1 atoms): 307 s on 8 vCPUs (AMD EPYC).", "search for open lines to the bond with the learned potential PET-MAD and D3(BJ) (121 atoms): 563 s on 16 vCPUs (AMD EPYC).", "r²SCAN+rVV10 search for a direct attack in VASP, with the learned potential PET-MAD choosing the steps, 5 runs (121 atoms): 3,551 to 5,235 s each on 32 vCPUs (AMD EPYC, Intel Xeon).", "search for an intact product with the learned potential PET-MAD and D3(BJ) (121 atoms): 318 s on 16 vCPUs (Intel Xeon)."]}